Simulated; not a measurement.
{"property": "binding of a point defect to a dislocation", "host": "Si", "host_structure": "diamond-cubic", "dislocation": "90° Shockley partial", "burgers_vector": "1/6⟨112⟩, 2.22 Å long", "line": "⟨110⟩", "glide_plane": "{111}", "form": "glide set, with the double-period reconstruction", "defect": "Ga in place of Si", "series": ["Substitutes for Si, and its vacancy, at the 90° Shockley partial (double period) in Si, by defect", "Ga in place of Si at the dislocations of Si, by dislocation", "Substitutional Ga at the 90° Shockley partial (double period) in diamond-cubic elements, by host"], "definition": "The defect's energy in the perfect crystal less that at its best place found at the core, each over the same cell without it, so that a positive value means attraction. The defect is defined by the atoms added and removed, and may take any shape. The main value has the Fermi level at the middle of each method's own gap, and on each side the charge that HSE06 makes stable there, among those found. The cores' own bands keep their filling.", "cell": "A periodic cell of 576 atoms, 15.4 Å long along the line, has two straight dislocations of opposite sign, joined by a ribbon of intrinsic stacking fault. Each lies 19 Å from the nearest other, and the cell was strained to cancel its mean stress, except along the line. One dislocation takes the defect.", "method": "Plane-wave PAW DFT in our DFT code, at 0 K, with no vibrations or spin–orbit coupling. Every run has a cutoff of 330 eV (the middle of its fade, and below the program's default for many elements) and Gaussian smearing of 0.01 eV. r²SCAN relaxed the structures, at its own lattice. The values in HSE06 and a dielectric-dependent r²SCAN hybrid (8.5% exact exchange, which is 1/ε∞ in r²SCAN) are single points on those. Each supercell's energy follows our DFT code's search for lower electronic states, magnetic ones included. The reference is a perfect supercell of 576 atoms with the same length along the line. Forces are under 0.02 eV/Å, at the k-point (¼, ¼, ¼). Charged cells have Kumagai and Oba's correction, with r²SCAN's static permittivity (a mean of 11.7), and the two cells are aligned by the potential at the atoms farthest from the cores. A charge counts only where our own test finds its carriers bound to the defect, and not spread through the cell or along a core. A carrier that only a hybrid's own relaxation would trap is missed.", "search": "At the core the learned potential PET-MAD made 79 relaxations, from unlike sites and from random leaps. At each charge of the main search another learned potential relaxed 59 starts. DFT relaxed 13 structures: the lowest of those and some sites picked for their strain or bonding, and at other charges its own lowest and some with a bond opened. The perfect crystal was searched likewise, with 3 in DFT.", "known_errors": "This kind of calculation missed its small check against measurements. In Si, r²SCAN binds neutral O 44% and neutral B 90% more strongly than measured, and neutral Au 53% more weakly, though measurements average over sites. A weaker check of sites, mostly against images of nitride alloys, passed with 9 of 10: in eight cases in GaN, AlN and diamond (four from one experiment) r²SCAN puts the solute on the observed side of the core, as its size alone would, and in GaN it picks the dislocation that gathers more Al, but not the one that gathers more Mg. Binding energies in other hosts, and the charge levels, are unchecked. In 15 repeats, a cell with 1.8 times the atoms changed r²SCAN's binding by 0.025 eV (3%) on average, and by up to 0.08 eV (20%) for a charged dopant in GaAs. In 5, a longer line changed it by 0.016 eV (1%) on average. In 29 random cases, two searches from different seeds, one twice as wide and neither with exchanges of atoms, gave main values within 0.05 eV in 25. For a vacancy and an interstitial in SiC they differed by 0.6 and 0.7 eV (19 and 66%). In 6 cases the energy at some charge differed by over 0.1 eV, so the other charges and the levels are less sure. On 67 bindings in 14 semiconductors, r²SCAN in VASP differed by 0.024 eV (2%) on average, and at most by 0.18 eV (43%), for Cu in InP. That leaves out five in which VASP ended in another spin state, and those in which it gave no value. In 58 tests of r²SCAN, PBEsol and RPBE on small cells, these settings gave forces within 0.5% of those at 600 eV with the default cores.", "charge": {"at_the_core": -1, "in_the_perfect_crystal": -1}, "binding_energy_eV": {"r²SCAN": 0.37, "HSE06": 0.41, "dielectric-dependent r²SCAN hybrid": 0.39}, "agreement": "All find attraction. They span 0.04 eV, or 10% of their mean size.", "by_charge": {"+1": {"r²SCAN at the core": "leaves holes in a band", "r²SCAN in the perfect crystal": "leaves holes in a band"}, "0": {"r²SCAN at the core": "leaves holes in a band", "r²SCAN in the perfect crystal": "leaves holes in a band"}, "−1": {"r²SCAN at the core": "4 Si at 2.40–2.48 Å, 0.0 μB", "r²SCAN in the perfect crystal": "4 Si at 2.38 Å, 0.0 μB", "binding_eV": {"r²SCAN": 0.37, "HSE06": 0.41}}}, "charge_levels": {"about": "Transitions between the charges that count, in eV above the perfect crystal's valence edge, so with no shallow, hydrogen-like ones. HSE06 has only the charges that r²SCAN makes stable in or near its gap, at the core or in the crystal. The core's are given only within the window in which the clean core stays neutral, as judged by the clean array's bands and by opening a bond to trap two carriers.", "r²SCAN": {"crystal's_gap": 0.77, "in_the_perfect_crystal": "none found", "window": [0.07, 0.59], "at_the_core": "none found", "binding_eV_with_the_Fermi_level_at_the_window's_ends": [0.37, 0.37]}, "HSE06": {"crystal's_gap": 1.15, "in_the_perfect_crystal": "none found", "window": [0.09, 0.97], "at_the_core": "none found", "binding_eV_with_the_Fermi_level_at_the_window's_ends": [0.41, 0.41]}}, "by_place": {"about": "r²SCAN's binding at each unlike place that it relaxed, with the charge −1 there and in the perfect crystal.", "columns": ["x from the core's middle (Å)", "y", "the clean site's volume (% over the crystal's)", "nearest atoms", "binding (eV)"], "rows": [[2.2, 3.5, 6.6, "4 Si at 2.40–2.48 Å", 0.37], [-1.2, 3.5, 4.6, "4 Si at 2.38–2.47 Å", 0.33], [0.1, 2.8, 6.6, "4 Si at 2.40–2.45 Å", 0.31], [0.6, -0.4, 0.0, "4 Si at 2.35–2.47 Å", 0.17], [-11.0, -8.9, 0.1, "4 Si at 2.37–2.38 Å", 0.01, "between the dislocations"], [-2.2, -3.6, -5.9, "4 Si at 2.32–2.36 Å", -0.27]]}, "structures_in_r²SCAN": {"about": "Of the main states. Atoms are given in Å from the guest, with z along the line, and at the core y normal to {111}. The crystal's nearest neighbours are 2.36 Å apart. A Löwdin charge depends on its basis, and suits only a comparison of the two places.", "clean_core": {"period_ang": 7.7, "in_7.70_ang_of_line": {"rings_of_3_4_5_or_7_atoms": {"5": 4, "7": 8}, "atoms_without_their_four_usual_neighbours": {}}, "shortest_and_longest_bonds_ang": {"Si–Si": [2.31, 2.46]}, "least_and_greatest_bond_angle_deg": [94, 134]}, "at_the_core": {"ang_from_the_core's_middle": 4.2, "side": "away from the extra half-plane (stretched)", "clean_site's_Voronoi_volume_percent_over_the_crystal's": 6.6, "clean_site's_neighbours": {"Si": 4}, "electron's_potential_energy_at_the_clean_site_over_the_far_atoms'_eV": -0.35, "nearest_atoms": "4 Si at 2.40–2.48 Å", "ang_off_its_site": 0.02, "host_atoms_that_moved_over_0.3_bonds": 0, "Lowdin_charge_e": -0.24, "moment_added_to_the_cell_muB": 0.0, "charge_correction_eV": 0.06, "atoms": ["Ga 0.00 0.00 0.00", "Si 1.28 -0.67 1.92", "Si 1.31 -0.67 -1.93", "Si 0.00 2.45 -0.01", "Si -2.36 -0.75 0.11", "Si 1.55 -3.02 1.76", "Si 0.16 0.13 -3.84", "Si 0.16 0.13 3.86", "Si -3.40 0.05 -1.87", "Si -1.11 3.28 1.92", "Si -1.11 3.29 -1.92", "Si 2.23 3.29 -0.01", "Si -3.41 0.04 2.04", "Si 3.49 0.15 1.92", "Si 3.51 0.17 -1.94", "Si 0.63 -3.96 -0.27", "Si 1.81 -3.00 -2.04", "Si -2.94 -3.03 0.39"]}, "in_the_perfect_crystal": {"nearest_atoms": "4 Si at 2.38 Å", "ang_off_its_site": 0.0, "host_atoms_that_moved_over_0.3_bonds": 0, "Lowdin_charge_e": -0.26, "moment_added_to_the_cell_muB": 0.0, "charge_correction_eV": 0.07, "atoms": ["Ga 0.00 0.00 0.00", "Si 1.12 -0.79 1.94", "Si 1.12 -0.79 -1.94", "Si -2.24 -0.79 0.00", "Si 0.00 2.38 0.00", "Si 0.01 -0.01 3.85", "Si 0.01 -0.01 -3.85", "Si 3.33 -0.01 1.94", "Si 1.12 -3.14 1.94", "Si 2.21 3.16 0.00", "Si -2.24 -3.14 0.00", "Si 1.12 -3.14 -1.94", "Si -3.35 -0.01 1.91", "Si -1.11 3.16 1.91", "Si 3.33 -0.01 -1.94", "Si -3.35 -0.01 -1.92", "Si -1.11 3.16 -1.92"]}}, "run_times": ["r²SCAN relaxation of the host alone in the dipole's cell, with a search for lower electronic states, in our DFT code (576 atoms): 339 s on 32 vCPUs (AMD EPYC).", "a search of a defect's sites and shapes, with the learned potential PET-MAD, 2 runs (576 atoms): 132 to 359 s each on 16 vCPUs (AMD EPYC, Intel Xeon).", "r²SCAN relaxation of the defect in the dipole's cell, with a search for lower electronic states, in our DFT code, 13 runs (576 atoms): 433 to 1,607 s each on 32 vCPUs (AMD EPYC).", "relaxations with a learned potential, and not DFT, 6 runs (576 atoms): 5 to 19 s each on one shared H100.", "HSE06 single point of the defect in the dipole's cell, with a search for lower electronic states, in our DFT code (576 atoms): 41 s on one H200.", "HSE06 single point of the host alone in the dipole's cell, with a search for lower electronic states, in our DFT code (576 atoms): 44 s on one H200.", "r²SCAN relaxation of carriers that the clean core traps, in the dipole's cell, with a search for lower electronic states, in our DFT code, 2 runs (576 atoms): 328 to 339 s each on 32 vCPUs (AMD EPYC).", "dielectric-dependent r²SCAN hybrid single point of the defect in the dipole's cell, with a search for lower electronic states, in our DFT code (576 atoms): 57 s on one H200.", "dielectric-dependent r²SCAN hybrid single point of the host alone in the dipole's cell, with a search for lower electronic states, in our DFT code (576 atoms): 54 s on one H200.", "r²SCAN relaxation of the host alone in the perfect supercell, with a search for lower electronic states, in our DFT code (576 atoms): 321 s on 32 vCPUs (AMD EPYC).", "r²SCAN relaxation of the defect in the perfect supercell, with a search for lower electronic states, in our DFT code, 3 runs (576 atoms): 310 to 898 s each on 32 vCPUs (AMD EPYC).", "HSE06 single point of the defect in the perfect supercell, with a search for lower electronic states, in our DFT code (576 atoms): 51 s on one H200.", "HSE06 single point of the host alone in the perfect supercell, with a search for lower electronic states, in our DFT code (576 atoms): 47 s on one H100.", "dielectric-dependent r²SCAN hybrid single point of the defect in the perfect supercell, with a search for lower electronic states, in our DFT code (576 atoms): 58 s on one H200.", "dielectric-dependent r²SCAN hybrid single point of the host alone in the perfect supercell, with a search for lower electronic states, in our DFT code (576 atoms): 56 s on one H200."]}